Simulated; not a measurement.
{"formula": "Sc3AlC3", "space_group": "Pnma", "property": "spin–orbit splittings at the band edges", "method": {"name": "r²SCAN with spin–orbit coupling", "program": "dft", "known_error": "In our tests on 11 semiconductors with no atom heavier than tellurium, r²SCAN's split-off energies were typically 5% under the measured ones (in Carrier and Wei, arXiv:cond-mat/0403409), while its gaps are usually too narrow, and its spin splittings have had only one test against measurement (Sakano et al., arXiv:1205.3005)."}, "notes": ["The bands, and so the gap, were made self-consistent with spin–orbit coupling, with no atom moved.", "The crystal has an inversion, which with time reversal keeps every level twofold, so no band's spins are split.", "Coordinates of k are in the reciprocal axes of the conventional cell.", "The remaining notes are on the crystal's structure and ground state.", "In an intermetallic compound, boride, carbide or silicide of a transition metal, the gap in r²SCAN can be too wide as well as too narrow."], "values": {"r²SCAN_gap_without_the_coupling_eV": 0.25, "r²SCAN_gap_with_the_coupling_eV": 0.25, "valence_top_at": "near k = (0.33, 0, 0)", "conduction_bottom_at": "Γ", "valence_spin_splitting_meV": 0, "valence_spin_splitting_coefficient_α_eV_Å": 0, "conduction_spin_splitting_meV": 0, "conduction_spin_splitting_coefficient_α_eV_Å": 0}, "structure": {"cell": {"a": 9.892, "b": 3.295, "c": 10.97}, "sites": [["Sc", "4c", 0.0839, 0.25, 0.0899], ["Sc", "4c", 0.2802, 0.25, 0.3022], ["Sc", "4c", 0.3645, 0.25, 0.0194], ["Al", "4c", 0.0186, 0.25, 0.7034], ["C", "4c", 0.0628, 0.25, 0.3721], ["C", "4c", 0.0769, 0.25, 0.8822], ["C", "4c", 0.2307, 0.25, 0.6389]], "relaxed_in": "r²SCAN", "starting_structure": "a calculated one from the Alexandria database"}, "ground_state": {"method": "r²SCAN", "program": "dft", "energy_above_hull_meV_per_atom": 22, "magnetic_order": "none"}, "notes_on_the_results": {"notes": ["Without the coupling, neither edge is a threefold level that lies clear of the other bands, so no split-off energy is given."]}, "run_times": {"this_property": ["r²SCAN+SOC single point with band energies (28 atoms, 60 k-points, with a search for the band edges over many further k-points): 53 s on 16 vCPUs (Intel Xeon)."]}}